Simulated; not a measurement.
{"formula": "Mg2SiO4", "space_group": "Pnma", "property": "core-level binding energy in X-ray photoemission", "of": {"line": "O 1s"}, "method": {"name": "HSE06 without the valence electrons' spin–orbit coupling, with a core electron taken out of one atom in a supercell of 112 atoms, and the valence electrons relaxed (ΔSCF)", "program": "our DFT code", "known_error": "In our tests without moments, this calculation in HSE06 missed 25 measured lines of B to Ti by 0.45 eV on average, mostly on the low side."}, "notes": ["The hole leaves the supercell charged. Our DFT code adds 0.73 eV for its periodic images, with the electrons' permittivity of 2.7 to 2.8 that it gives in r²SCAN.", "Counted from the valence band's top, an energy tells as much of that top as of the atom's charge, and a spectrum that is counted from the Fermi level would lie higher.", "The sites of O are numbered as the structure lists them, and a value without a site is the mean over its atoms.", "The energies are the calculation's own, with no measured line to set their scale. In the supercell, our DFT code's search for a lower state of the electrons was off. Satellites, vibrations and surfaces are left out.", "The remaining notes are on the crystal's structure and ground state.", "The gap in r²SCAN is typically 20 to 30% too narrow, by our tests."], "caution": "The crystal's structure or ground state is in some doubt; see the notes after the results.", "structure": {"cell": {"a": 10.184, "b": 5.974, "c": 4.752}, "sites": [["Mg", "4a", 0, 0, 0], ["Mg", "4c", 0.2232, 0.25, 0.4913], ["Si", "4c", 0.4062, 0.25, 0.9259], ["O", "4c", 0.0535, 0.25, 0.7221], ["O", "4c", 0.4085, 0.25, 0.2659], ["O", "8d", 0.163, 0.5326, 0.2764]], "relaxed_in": "r²SCAN", "starting_structure": "a measured one from the Crystallography Open Database"}, "values": {"binding_energy_from_the_valence_band_top_eV": 527.29, "binding_energy_from_the_valence_band_top_by_site_eV": {"O1": 527.3, "O2": 527.57, "O3": 527.15}, "counted_from": "the valence band's top"}, "ground_state": {"method": "r²SCAN", "program": "our DFT code", "energy_above_hull_meV_per_atom": 0, "magnetic_order": "none"}, "notes_on_the_results": {"notes": ["The same calculation in plain r²SCAN gives a mean of 528.82 eV. Part of that difference is the core's own, and alike in all of the element's crystals.", "The remaining notes are on the crystal's structure and ground state.", "Only estimates put some other structures of this formula higher, so one may still be lower. They rest partly on a stored DFT result in ABINIT's r²SCAN, shifted by a fit to the scale of our DFT code's r²SCAN, and partly on structures that a learned potential relaxed, and DFT didn't."]}, "run_times": {"this_property": ["Our DFT code, HSE06 single point (28 atoms, 16 k-points): 21 s on 16 vCPUs (AMD EPYC).", "Our DFT code, r²SCAN DFPT permittivity and Born charges with their ground state (28 atoms, 36 k-points, further k-points of its own for the field's response): 21 s on 16 vCPUs (AMD EPYC).", "pydefect, image-charge correction: 2 s on 4 vCPUs (Intel Xeon).", "Our DFT code, HSE06 ΔSCF core-level binding energy from a ground state and a spin-polarised core-hole run, 3 runs (112 atoms, 4 k-points): 18 to 21 min each on 32 vCPUs (AMD EPYC), summing to 60 min.", "Our DFT code, r²SCAN single point (28 atoms, 16 k-points): 9 s on 4 vCPUs (AMD EPYC).", "Our DFT code, r²SCAN ΔSCF core-level binding energy from a ground state and a spin-polarised core-hole run, 3 runs (112 atoms, 4 k-points): 86 s to 1.7 min each on 16 vCPUs (AMD EPYC), summing to 4.7 min.", "Together these used 33 vCPU-hours."]}}